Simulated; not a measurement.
{"formula": "Ba3Sn2", "space_group": "P4_32_12", "property": "surface energy and band edges", "of": {"face": "(1 0 5)", "termination": "BaSn, with Ba2Sn at 0.22 Å beneath it as cut"}, "method": {"name": "r²SCAN on a slab, with HSE06 for the band edges that are marked so", "program": "dft", "known_error": "In our tests on ten faces, ionisation energies were on average 0.4 eV off in HSE06 and 0.8 in r²SCAN, and up to 1.1 and 1.7 too low (MgO), and seven faces' affinities 0.3 and 0.4 eV off on average, and up to 0.9 and 1.2; the surface energy is untested."}, "notes": ["The band edges given are the crystal's own.", "The surface stress is rough: in our test on one face of a metal, it went from 0.8 to 1.9 N/m with the mesh and the thickness.", "The slab is bare and stoichiometric. A learned potential (PET-OMat) chose its cut and starting positions, from which r²SCAN relaxed it, with its middle held. A reconstruction may have been missed.", "The values leave out spin–orbit coupling."], "caution": "Some of these results are doubtful; see the notes after them.", "structure": {"cell": {"a": 6.68, "c": 18.021}, "sites": [["Ba", "4a", 0.1765, 0.1765, 0], ["Ba", "8b", 0.0834, 0.3411, 0.386], ["Sn", "8b", 0.0851, 0.1723, 0.7974]], "relaxed_in": "r²SCAN", "starting_structure": "a calculated one from the Materials Project", "slab": {"atoms": 120, "thickness_A": 19.0, "surface_cell": {"a": 6.68, "b": 37.95, "gamma": 90.0}}}, "values": {"surface_energy_J_per_m2": 0.6, "ionisation_energy_eV": 2.99, "electron_affinity_eV": 2.34, "ionisation_energy_hse06_eV": 3.06, "electron_affinity_hse06_eV": 2.31, "work_function_eV": 2.77, "gap_at_face_eV": 0.0, "tensile_surface_stress_averaged_over_directions_N_per_m": 0.3, "outer_atoms_move_out_from_slab_middle_A": {"Sn": -0.37, "Ba": 0.12}}, "ground_state": {"method": "r²SCAN", "program": "dft", "energy_above_hull_meV_per_atom": 0, "magnetic_order": "none"}, "notes_on_the_results": {"notes": ["The face has states of its own at the Fermi level. Moments or a larger reconstruction could open a gap and lower the energy.", "HSE06 was run on a mesh that is coarse for a slab with no gap, so its band edges are less sure.", "The cut breaks 15.0 Ba–Sn (3.54 to 3.95 Å) and 0.8 Sn–Sn (2.97 Å) bonds per nm², besides 6.3 Ba–Ba (3.66 to 4.38 Å) contacts, for the two new faces together.", "Another cut of this face, which the learned potential puts about as low or lower, wasn't calculated to the end or failed a check.", "The remaining notes are on the crystal's structure and ground state.", "At its size, the gap in r²SCAN is typically 20 to 40% too narrow, by our tests, and can be under half the real one."]}, "run_times": {"this_property": ["The learned potential PET-OMat, first guess at the structure, which DFT may not use (20 atoms): 8 s on 4 vCPUs (Intel Xeon).", "The learned potential PET-OMat, screening and relaxations of candidate slabs, 3 runs (at most 128 atoms): from 75 s (1 face) to 6.3 min (14 faces) on 16 vCPUs (AMD EPYC), summing to 9.2 min.", "r²SCAN relaxation in a fixed cell (40 atoms, 4 k-points, cell with vacuum, 6 steps): 39 s on 16 vCPUs (AMD EPYC).", "r²SCAN single point (40 atoms, 10 k-points, cell with vacuum): 77 s on 16 vCPUs (AMD EPYC).", "r²SCAN single point (20 atoms, 70 k-points): 98 s on 4 vCPUs (Intel Xeon 6975P-C).", "r²SCAN relaxation in a fixed cell, 8 runs (cell with vacuum): from 30 s (20 atoms, 16 k-points, 5 steps) to 5.5 min (120 atoms, 6 k-points, 5 steps) on 16 vCPUs (AMD EPYC), summing to 21 min.", "r²SCAN single point, 8 runs: from 18 s (40 atoms, 3 k-points, cell with vacuum) to 5.3 min (80 atoms, 18 k-points, cell with vacuum) on 16 vCPUs (AMD EPYC), summing to 15 min.", "r²SCAN single point (120 atoms, 18 k-points, cell with vacuum): 5.5 min on 32 vCPUs (AMD EPYC).", "r²SCAN single point, 2 runs (20 atoms): 30 s (9 k-points, cell with vacuum) and 41 s (50 k-points) on 4 vCPUs (AMD EPYC).", "r²SCAN single point with band energies, 2 runs (cell with vacuum): 87 s (40 atoms, 25 k-points, bands at 16 k-points) and 2.4 min (60 atoms, 10 k-points, bands at 10 k-points) on 16 vCPUs (AMD EPYC).", "r²SCAN single point with band energies, 2 runs (20 atoms, bands at 1 k-point): 28 s (16 k-points) and 41 s (36 k-points) on 4 vCPUs (AMD EPYC).", "HSE06 single point with band energies (20 atoms, 16 k-points, bands at 4 k-points): 62 s on 32 vCPUs (AMD EPYC).", "HSE06 single point, 3 runs (cell with vacuum): from 45 s (20 atoms, 9 k-points) to 9.2 min (80 atoms, 3 k-points) on 16 vCPUs (AMD EPYC), summing to 12 min.", "Together these used 20 vCPU-hours.", "These runs were for 4 cuts of its faces together."]}}